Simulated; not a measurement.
{"formula": "TlSrTeBr", "space_group": "R3m", "property": "band gap", "method": {"name": "HSE06, without phonons or spin–orbit coupling, but for the values that name the coupling", "program": "dft", "known_error": "In our tests on ten halides of Tl or Pb, HSE06 without spin–orbit coupling missed the measured gap by 0.3 eV on average, either way."}, "notes": ["The change that spin–orbit coupling makes to the gap is from HSE06 made self-consistent with it.", "In our tests on five halides of Tl or Pb, HSE06's gap with the coupling was 0.4 to 1.0 eV narrower than the measured one.", "Coordinates of k are in the reciprocal axes of the conventional cell."], "values": {"band_gap_eV": 2.71, "gap_type": "direct", "valence_top_at": "zone-boundary point k = (0, 0, 1.5)", "conduction_bottom_at": "zone-boundary point k = (0, 0, 1.5)", "least_direct_gap_eV": 2.71, "band_gap_with_spin_orbit_eV": 2.42, "gap_type_with_spin_orbit": "indirect, but nearly direct", "least_direct_gap_with_spin_orbit_eV": 2.45}, "structure": {"cell": {"a": 4.633, "c": 23.907}, "sites": [["Tl", "3a", 0, 0, 0], ["Sr", "3a", 0, 0, 0.4903], ["Te", "3a", 0, 0, 0.7454], ["Br", "3a", 0, 0, 0.2253]], "relaxed_in": "r²SCAN+rVV10", "starting_structure": "a calculated one from the Alexandria database"}, "ground_state": {"method": "r²SCAN+rVV10", "program": "dft", "energy_above_hull_meV_per_atom": 47, "band_gap_eV": 2.42, "band_gap_with_spin_orbit_eV": 2.15, "magnetic_order": "none"}, "run_times": {"this_property": ["HSE06 single point with band energies, 2 runs (4 atoms): 8 s (64 k-points, bands at 3 k-points) and 33 s (36 k-points, bands at 2 k-points) on 16 vCPUs.", "HSE06+SOC single point with band energies (4 atoms, 36 k-points, bands at 2 k-points): 36 s on 16 vCPUs (AMD EPYC).", "Together these used 21 vCPU-minutes."]}}